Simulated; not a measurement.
{"formula": "Pd3Zn3Al2", "space_group": "P-62m", "property": "optical response and colour of a metal", "method": {"name": "r²SCAN", "program": "dft", "known_error": "In our tests on 21 metals, its reflectance near 633 nm missed the measured one by 4 percentage points in the median, but by 19 to 28 in copper, TiN and AuAl₂, and in an earlier test by 38 in VN."}, "notes": ["The spectrum is that of independent particles, without local fields or spin–orbit coupling. The free electrons' damping isn't calculated, but taken as 0.1 eV. The transitions between bands are smeared by 0.1 eV, and their lifetimes, which would smooth peaks and dips, are left out.", "A reflectance is a flat surface's at normal incidence, and the colour is that of its mirror reflection in daylight. They and ε are means over polarisations. The film is free-standing and has that mean ε, and the sunlight is AM1.5G. The sphere is far smaller than the wavelength, and a value for a range is a mean over photon energy.", "The lowest plasmon is taken as the first energy at which ε₁ rises through zero with an ε₂ under 2, or under 5 if that zero is sharp. The strongest peak of energy loss can lie far higher. Over 8 eV ε₁ often grazes zero, so the plasmon can be many eV wide, and another zero could have counted. Its energy hasn't been tested against measurement."], "structure": {"cell": {"a": 6.843, "c": 2.87}, "sites": [["Pd", "3f", 0.3807, 0, 0], ["Zn", "3g", 0.7671, 0, 0.5], ["Al", "2d", "1/3", "2/3", 0.5]], "relaxed_in": "r²SCAN", "starting_structure": "a calculated one from the Alexandria database"}, "values": {"unscreened_plasma_energy_of_free_electrons_eV": 5.74, "least_unscreened_plasma_energy_over_polarisations_eV": 5.62, "polarisation_of_plasmon_and_onset": "none, as they are those of the mean ε", "lowest_plasmon_eV": 14.7, "interband_onset_eV": null, "reflectance_percent": {"450 nm": 57, "550 nm": 61, "633 nm": 62, "650 nm": 62}, "permittivity_at_633_nm": {"ε1": -8.6, "ε2": 18}, "interband_ε2": {"0.5 eV": 34, "0.75 eV": 33, "1 eV": 23, "1.25 eV": 25, "1.5 eV": 27, "2 eV": 17, "3 eV": 8.6, "5 eV": 7.4}, "plasmonic_quality_−ε1/ε2_at_633_nm": 0.47, "colour_CIELAB": {"L*": 82, "a*": 1, "b*": 3, "C*": 3}, "sunlight_absorbed_by_an_opaque_piece_percent": 37, "daylight_through_a_10_nm_film_percent": 27, "width_of_hyperbolic_range_eV": 0.0, "absorption_of_a_small_sphere_in_water_um2_per_um3": {"400 to 700 nm": 18, "700 to 1350 nm": 6.6}, "mean_interband_ε2_from_800_to_2500_nm": 29}, "ground_state": {"method": "r²SCAN", "program": "dft", "energy_above_hull_meV_per_atom": 77, "magnetic_order": "none"}, "notes_on_the_results": {"notes": ["The free electrons' plasma energy is 5.74 eV (5.6 across c and 6.0 along c). The mean ε₁ first rises through zero at 3.43 eV, but with an ε₂ of 8.5 that is too damped to count as a plasmon. The lowest zero that is sharp, or has little loss, is the plasmon at 14.70 eV.", "Up to 8 eV, the mean ε₂ of the transitions between bands has a local peak of 28 at 1.4 eV. It is already over 1 at 0.3 eV, the lowest energy that is looked at, so no onset is given. A clear window, in which it stays under 1 just above the plasmon, is looked for only where the plasmon lies under 5 eV.", "At 633 nm, by axis, ε is −17 + 21i across c and 7.5 + 13i along c. Depending on the polarisation, it reflects 72% across c and 41% along c, a contrast of 31 points.", "Between 0.5 and 5 eV, a small sphere of it in water absorbs with its most prominent peak at 1.32 eV, where its cross-section for each volume is 13 μm² per μm³ and ε is −3.6 + 4.6i for the polarisation that absorbs most. By 5 eV that cross-section has risen further, to 66. The sphere's plasmon needs ε₁ near −3.5 and a small ε₂.", "From 1.43 eV to 4.84 eV, ε₁ is negative for one polarisation and positive for another. But to count as hyperbolic it has to be larger in size than ε₂ in both, and no such range is 0.05 eV wide. Within that stretch it comes nearest at 1.79 eV, where ε is −19 + 28i across c and 6.9 + 10i along c."]}, "run_times": {"this_property": ["r²SCAN single point with independent-particle optics (8 atoms, 735 k-points, 101 bands, k·p interpolation between the k-points): 1.8 min on 4 vCPUs (AMD EPYC)."]}}